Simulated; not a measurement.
{"compound": "Ga(C3H9As)Br3", "formula": "C3H9AsBr3Ga", "g_per_mol": 429.5, "ligands_with_charges_guessed_from_their_bond_lengths": {"C3H9As": "C[As](C)C, bound by 1 As", "Br": "[Br-], bound by 1 Br"}, "crystal": "The start is a measured structure (at 120 K, Cheng et al., 2007, doi:10.1021/ic700895r; COD 4339916). As it's used here, it's in P2_1/m and is made of molecules, with 2 C3H9AsBr3Ga in a primitive cell.", "method": "Plane-wave PAW DFT in VASP 6.6.1, at 520 eV, without spin–orbit coupling. rev-vdW-DF2 relaxed the crystal, with its cell and in its starting symmetry unless a mode at Γ proved clearly unstable, and the free molecule. r²SCAN-D4, r²SCAN+rVV10 and, in all but the dearest crystals, PBE0-D4 are single points on those structures. The compound is taken to stay this crystal and to evaporate whole: melting, other crystal forms, the loss of a ligand and decomposition weren't calculated, so a value doesn't show that it can be sublimed. Each molecule is in a cube that keeps it over 9 Å from its images, with a dipole correction. The crystal's k-mesh is 3×2×2 for its energies, in a primitive cell of 6.7×7.9×10.7 Å. PBE0's exact exchange is cut off at 7 Å in both phases. No larger or smaller molecule was tried in the vapour. Every method shares rev-vdW-DF2's harmonic vibrations. The crystal has no thermal expansion or disorder, which overstates the entropy of sublimation and the pressure. The gas is ideal, with one conformer and any mirror image. Above its melting point the real pressure is the liquid's, which is lower. The vibrations come from finite differences, of 0.015 Å in the gas and 0.015 Å in the crystal, in a cell of 102 atoms at one k-point, with Phonopy and no dipole–dipole correction. Imaginary modes count as real, and none as under 8 cm⁻¹. By our own approximation, each group that can turn has a weak further spring, so that its entropy tends to a free rotor's and doesn't grow without limit.", "known_errors": ["In a check against measurements, rev-vdW-DF2 met our marks for enthalpies and temperatures, but missed our mark for changes between like compounds. They're mostly halides, carbonyls, cyclopentadienyls and β-diketonates, with no amide or alkoxide. Some vibrations, single points and gases' shapes were redone after its first scores.", "On 69 measured crystals the enthalpy's mean error was 13% in rev-vdW-DF2, 13% in r²SCAN-D4, 19% in r²SCAN+rVV10 and 11% in PBE0-D4, with biases of +8%, +3%, +17% and +3%. Part of that is the measurements', as two of one compound differ by 13% on average, in the 39 that have several. In rev-vdW-DF2 the change between 92 like pairs was off by 14 kJ/mol (81% of its mean size), with the right sign in 40 of the 53 changes of 10 kJ/mol or more.", "On 29, the kelvins at which a measured pressure is reached were off by 8%, 12%, 8% and 12%, in that order of methods, and the pressures by a mean 1.0, 1.6, 1.0 and 1.7 powers of ten. For the 16 metal-organics, hypothetical packings included, log10 of the calculated pressure over the measured one averaged +1.2, +1.9, +0.1 and +2.4, and 9 M(acac)3's entropies of sublimation were 12 to 20% too high, which r²SCAN+rVV10's high enthalpies offset.", "Hypothetical packings were off by 24% in 25 enthalpies and 15% in 6 temperatures, in rev-vdW-DF2. The worst temperature, ZrBr4's, was off by -44%.", "A second DFT program, our DFT code, repeated 44 early crystals' static energies on the same structures. It differed by a mean 1.5% in r²SCAN+rVV10, but was always lower in rev-vdW-DF2: by 4 to 7% for compounds with carbon, and by up to 18% for halides.", "In small crystals, 680 eV (six tested) or finer grids (five) moved the static energies by 0.6% at most. Another 3 Å on the least vacuum and the mesh's least repeat (eleven) moved them by up to 0.3%, or 2% in SbI3. A larger cell for the vibrations moved six crystals' entropies by up to 1.6%, and their lowest optical modes by up to 7%, but in 39 whose first cell had forces of over 0.04 eV/Å it moved the entropy by up to 6%, and in 17 of those a low mode by 10 to 58%. ", "For a random 30 early molecules of over 35 atoms, a longer search of the gas's shapes, from another seed, gained at most 0.6 kJ/mol (0.3% of the static energy). "], "spin": {"net_unpaired_electrons": "0", "about": "No other spin of the crystal's own molecule was calculated."}, "sublimation": [{"change": "Ga(C3H9As)Br3, crystal → Ga(C3H9As)Br3, gas", "static_energy_kJ_per_mol": {"rev-vdW-DF2": 114.8, "r²SCAN-D4": 107.2, "r²SCAN+rVV10": 115.5, "PBE0-D4": 121.8, "range": "14.6 kJ/mol, 13% of their mean size"}, "enthalpy_at_298_K_kJ_per_mol": {"rev-vdW-DF2": 110.5, "r²SCAN-D4": 102.8, "r²SCAN+rVV10": 111.2, "PBE0-D4": 117.5, "range": "14.7 kJ/mol, 13% of their mean size"}, "entropy_at_298_K_and_1_bar_J_per_mol_K": 208, "zero_point_change_kJ_per_mol": -2.2}], "vapour_pressure_over_the_crystal": {"°C": [25, 100, 150, 200], "log10_Pa": {"r²SCAN-D4": [-2.1, 1.5, 3.2, 4.5], "r²SCAN+rVV10": [0.3, 2.1], "PBE0-D4": [-4.7, -0.6, 1.3, 2.8]}, "K_at_which_it_is_133_Pa_(1_Torr)": {"rev-vdW-DF2": 421, "r²SCAN-D4": 391, "r²SCAN+rVV10": 423, "PBE0-D4": 448, "range": "57 K, 14% of their mean size"}}, "parts_of_the_first_static_energy_kJ_per_mol": {"parting_the_rigid_molecules_in_rev-vdW-DF2": 130.0, "their_relaxing_in_the_gas_in_rev-vdW-DF2": -15.2, "the_D4_term_of_r²SCAN-D4": 48.6, "the_D4_term_of_PBE0-D4": 96.3}, "in_rev-vdW-DF2": {"mean_bonds_Å": {"measured": {"Ga–Br": 2.32, "Ga–As": 2.437}, "relaxed_crystal": {"Ga–Br": 2.355, "Ga–As": 2.47}, "gas": {"Ga–Br": 2.331, "Ga–As": 2.497}}, "crystal": {"density_g_per_cm3": 2.747, "short_contacts_between_molecules_Å": {"Br···H": 2.76, "Br···C": 3.78, "H···H": 2.74, "Br···Ga": 4.3}, "lowest_optical_modes_at_Γ_cm-1": "14 33 35 36 37 39 43 45 52 54 62 67", "space_group": "P2_1/m", "hall_symbol": "-P 2yb", "cell_Å_and_degrees": [6.683, 10.666, 7.929, 90.0, 113.269, 90.0], "fractional_sites": "Br 0.2670 0.7500 0.9217; Br 0.7216 0.5696 0.7793; As 0.9425 0.7500 0.2449; Ga 0.9172 0.7500 0.9256; C 0.2411 0.7500 0.4273; C 0.8002 0.6049 0.2987; H 0.3238 0.8345 0.4084; H 0.2374 0.7500 0.5646; H 0.8797 0.5194 0.2786; H 0.6284 0.6053 0.2030; H 0.8138 0.6123 0.4413"}, "gas": {"Ga(C3H9As)Br3": {"search": "The learned potential OrbMol-v2 relaxed 16 shaken starts, with any groups turned, and no other isomer tried. DFT relaxed the shape that it has in the crystal's start, and the potential's lowest. The second ended lower, by 4.5 kJ/mol.", "ligand_atoms_at_bonding_distance": "Ga has 1 As and 3 Br", "dipole_D": 7.83, "symmetry_within_0.3_Å": {"symmetry_number": 3}, "lowest_modes_cm-1": "19 30 30 69 69 80 115 115 124 144 144 146", "structure_Å": "Br -1.554 -1.381 1.367; Br -1.467 1.204 -1.610; Br 1.257 -1.640 -1.387; As 1.164 1.200 1.076; Ga -0.298 -0.307 -0.275; C 0.190 2.495 2.171; C 2.392 2.292 0.015; C 2.323 0.268 2.346; H -0.462 1.942 2.860; H -0.422 3.117 1.507; H 0.900 3.117 2.733; H 1.798 2.913 -0.668; H 3.036 1.620 -0.567; H 2.997 2.924 0.678; H 1.689 -0.304 3.036; H 2.967 -0.421 1.785; H 2.932 0.995 2.899"}}}, "run_times": ["r²SCAN single point on a molecule, to choose its spin, in VASP (17 atoms): 63 s on 16 vCPUs (AMD EPYC).", "rev-vdW-DF2 relaxation of a crystal and its cell in VASP (34 atoms): 111 s on 16 vCPUs (AMD EPYC).", "rev-vdW-DF2 force constants of a crystal by finite differences in VASP (102 atoms): 2,533 s on 16 vCPUs (AMD EPYC).", "phonons and free energies from the force constants, in Phonopy (34 atoms): 2 s on 4 vCPUs (Intel Xeon).", "single points on a crystal, up to r²SCAN+rVV10, in VASP (34 atoms): 192 s on 16 vCPUs (AMD EPYC).", "single points on a crystal, up to PBE0, in VASP (34 atoms): 433 s on 16 vCPUs (AMD EPYC).", "rev-vdW-DF2 single point on a molecule in its crystal's shape, in VASP (17 atoms): 74 s on 16 vCPUs (AMD EPYC).", "a search of a molecule's shapes, with the learned potential OrbMol-v2 (17 atoms): 20 s on 8 vCPUs (AMD EPYC).", "rev-vdW-DF2 relaxation of a molecule in VASP, 2 runs (17 atoms): 138 to 203 s each on 16 vCPUs (AMD EPYC).", "rev-vdW-DF2 force constants of a molecule by finite differences in VASP (17 atoms): 965 s on 16 vCPUs (AMD EPYC).", "single points on a molecule, up to r²SCAN+rVV10, in VASP (17 atoms): 484 s on 16 vCPUs (Intel Xeon).", "single points on a molecule, up to PBE0, in VASP (17 atoms): 101 s on 16 vCPUs (AMD EPYC)."]}